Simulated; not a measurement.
{"formula": "LaCuTeS", "space_group": "P2_1/c", "property": "point defect", "of": {"defect": "Te on S's site"}, "method": {"name": "DD-RSH-CAM supercell at one k-point, with the atoms held where r²SCAN left them after a search in PBEsol, and corrected for its size", "program": "VASP 6.6.1, with our DFT code for the band gap and the permittivities, and pydefect 0.10.1 for the correction", "known_error": "This sort of defect wasn't checked systematically, but donors' levels deeper than 0.1 eV were 0.4 eV from measured ones on average, and anion vacancies' 0.2 eV."}, "notes": ["Charges from +2 to −2 were calculated, in a supercell of 48 atoms whose images lie 10.2 Å apart. There, at one mean-value k-point, away from Γ, VASP relaxed 14 defect structures with PBEsol, and then, with r²SCAN, the best at each charge that the defect held. A relaxation stops, often at its first step in the second functional, once it is predicted to gain under 4 meV more in the first or 8 meV in the second, and that gain is counted. One that runs out of steps may have up to 50 meV left. The size correction (after Kumagai and Oba) uses a static permittivity of 20 to 26 by axis.", "An electron that might trap itself beside it wasn't sought. Only the nearest neighbours are listed, so longer bonds may be left out.", "The remaining notes are on the crystal's structure and ground state.", "r²SCAN puts Cu's and Ag's filled d levels too high, so such a compound's gap is typically 0.6 to 1.1 eV too narrow, and can close.", "With spin–orbit coupling a gap in r²SCAN is usually too narrow, so it needn't be nearer the real one than the gap without."], "caution": "Some of these results are doubtful; see the notes after them.", "structure": {"cell": {"a": 6.514, "b": 7.792, "c": 7.512, "beta": 94.69}, "sites": [["La", "4e", 0.1428, 0.0292, 0.2765], ["Cu", "4e", 0.4289, 0.6541, 0.4564], ["Te", "4e", 0.3805, 0.1088, 0.7228], ["S", "4e", 0.0948, 0.7277, 0.4999]], "relaxed_in": "r²SCAN", "starting_structure": "a measured one from the Crystallography Open Database"}, "values": {"host_band_gap_eV": 1.09, "stable_charges": [0], "transition_levels": []}, "ground_state": {"method": "r²SCAN", "program": "our DFT code", "energy_above_hull_meV_per_atom": 0, "magnetic_order": "none"}, "notes_on_the_results": {"notes": ["VASP then ran DD-RSH-CAM on one of the defect's structures and on the perfect cell, with the atoms held. Those are the states that were stable in r²SCAN or might become so, and the hybrid hasn't tested any other charge. The valence-band top is the perfect cell's highest level, moved by r²SCAN's step from its k-point to the true top, and the gap of 1.1 eV is DD-RSH-CAM's by our DFT code. These values leave out spin–orbit coupling, which narrows the ground state's gap by 0.14 eV. DD-RSH-CAM's share of exact exchange falls from 100% at short range to 9% at long range, which is the inverse of the crystal's electronic permittivity, and is half way between at 0.4 Å. In our tests DD-RSH-CAM gives Cu₂O its measured gap, but makes those of CuCl, CuBr and CuI 0.5 to 0.8 eV too wide.", "The defect is neutral at every Fermi level, with no level found in the gap. No positive state was found to be stable in the gap. No negative state was found to be stable in the gap.", "Counting from the valence-band top, the study from r²SCAN's energies, in HSE06's gap of 1.1 eV, has no level in the gap.", "At a charge of 0, it has 1 Cu at 2.54 Å and 4 La at 3.06 to 3.20 Å, where S had 1 Cu at 2.30 Å and 4 La at 2.88 to 3.04 Å.", "Much of the conduction-band bottom lies on La, whose 4f levels r²SCAN misplaces, so the defect's levels are less sure than usual."]}, "run_times": {"this_property": ["Our DFT code, r²SCAN DFPT permittivity and Born charges with their ground state (16 atoms, 112 k-points, further k-points of its own for the field's response): 11 s on one H100 GPU.", "Our DFT code, RPA@r²SCAN dielectric matrix at one q-point with its ground state (16 atoms, 2 k-points, 1,585 empty bands, 150 eV screening cutoff): 48 s on 16 vCPUs (AMD EPYC).", "Our DFT code, DD-RSH-CAM single point, 2 runs (16 atoms, 48 k-points): 3.3 to 3.6 min each on 32 vCPUs (AMD EPYC).", "Our DFT code, r²SCAN single point (16 atoms, 24 k-points): 17 s on 4 vCPUs (AMD EPYC).", "Our DFT code, HSE06 single point, 2 runs (16 atoms, 48 k-points): 2.9 min each on 32 vCPUs (AMD EPYC).", "Our DFT code, r²SCAN single point with band energies (16 atoms, 54 k-points, bands at 4 k-points): 23 s on 4 vCPUs (AMD EPYC).", "Our DFT code, r²SCAN DFPT Γ-point phonons, permittivity and Born charges with their ground state (16 atoms, 112 k-points, further k-points of its own for the field's response): 10 min on 16 vCPUs (AMD EPYC).", "pydefect, finite-size charge corrections, 11 runs: 2 to 3 s each on 4 vCPUs (AMD EPYC), summing to 32 s.", "Its runs, timed or not, include those on the perfect crystal, and the semilocal search for the defect's structures."]}}